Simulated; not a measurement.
{"formula": "Li2AgScI6", "space_group": "R3", "property": "band gap", "method": {"name": "HSE06, without phonons or spin–orbit coupling, but for the values that name the coupling", "program": "dft", "known_error": "In our tests on 80 compounds of Cu or Ag, HSE06 missed the measured gap by 0.35 eV on average, and was usually too narrow."}, "notes": ["HSE06's band edges were sought on its k-mesh, at points where the ground state's bands lie at or near their edges, and where its own levels pointed to a narrower gap. So a place that symmetry doesn't fix is usually taken from those bands, and is only rough.", "The change that spin–orbit coupling makes to the gap is from HSE06 made self-consistent with it.", "Coordinates of k are in the reciprocal axes of the conventional cell."], "caution": "The crystal's structure or ground state is in some doubt; see the notes after the results.", "structure": {"cell": {"a": 7.291, "c": 20.594}, "sites": [["Li", "3a", 0, 0, 0], ["Li", "3a", 0, 0, 0.4932], ["Ag", "3a", 0, 0, 0.1657], ["Sc", "3a", 0, 0, 0.8231], ["I", "9b", 0.0113, 0.3366, 0.41], ["I", "9b", 0.0206, 0.6765, 0.5748]], "relaxed_in": "r²SCAN+rVV10", "starting_structure": "a calculated one from the Alexandria database"}, "values": {"band_gap_eV": 3.08, "gap_type": "indirect, but nearly direct", "valence_top_at": "near k = (0.29, −0.14, 0.25)", "conduction_bottom_at": "zone-boundary point k = (0.5, 0, 0.5)", "least_direct_gap_eV": 3.11, "least_direct_gap_at": "zone-boundary point k = (0, 0.5, 1)", "band_gap_with_spin_orbit_eV": 2.94, "gap_type_with_spin_orbit": "indirect", "least_direct_gap_with_spin_orbit_eV": 3.03}, "ground_state": {"method": "r²SCAN+rVV10", "program": "dft", "energy_above_hull_meV_per_atom": 16, "band_gap_eV": 2.2, "band_gap_with_spin_orbit_eV": 2.1, "magnetic_order": "none"}, "notes_on_the_results": {"notes": ["The remaining notes are on the crystal's structure and ground state.", "The crystal's relaxation moved far from the starting structure."]}, "run_times": {"this_property": ["HSE06 single point with band energies, 2 runs (10 atoms): 36 s (16 k-points, bands at 2 k-points) and 84 s (50 k-points, bands at 7 k-points) on 16 vCPUs (Intel Xeon).", "HSE06+SOC single point with band energies (10 atoms, 16 k-points, bands at 2 k-points): 5.2 min on 16 vCPUs (Intel Xeon).", "Together these used 1.9 vCPU-hours."]}}